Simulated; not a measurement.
{"formula": "La2GeTaN5", "space_group": "Cmc2_1", "property": "band gap under pressure", "method": {"name": "r²SCAN, from cells of slightly less and more volume with the shape and atoms relaxed, at 0 K", "program": "dft", "known_error": "In our tests of r²SCAN on nine mostly stiff crystals without moments, the gap's dE/d ln V was on average 1.0 eV from the measured one and its dE/dP 7 meV per GPa, though a soft crystal's error per GPa can be many times that."}, "notes": ["The slopes leave out spin–orbit coupling, which can change them."], "caution": "Some of these results are doubtful; see the notes after them.", "structure": {"cell": {"a": 3.255, "b": 14.723, "c": 10.397}, "sites": [["La", "4a", 0, 0.1121, 0], ["La", "4a", 0, 0.1264, 0.3805], ["Ge", "4a", 0, 0.4472, 0.2376], ["Ta", "4a", 0, 0.2171, 0.6685], ["N", "4a", 0, 0.0473, 0.6441], ["N", "4a", 0, 0.2876, 0.0399], ["N", "4a", 0, 0.3199, 0.2997], ["N", "4a", 0, 0.3443, 0.6858], ["N", "4a", 0, 0.499, 0.8962]], "relaxed_in": "r²SCAN", "starting_structure": "a calculated one from the Alexandria database"}, "values": {"gap_slope_with_pressure_meV_per_GPa": -10.8, "gap_slope_with_log_volume_eV": 1.65, "least_direct_gap_slope_with_log_volume_eV": 0.71, "hydrostatic_bulk_modulus_GPa": 153}, "ground_state": {"method": "r²SCAN", "program": "dft", "energy_above_hull_meV_per_atom": 74, "band_gap_eV": 0.91, "band_gap_with_spin_orbit_eV": 0.91, "magnetic_order": "none"}, "notes_on_the_results": {"notes": ["With 2% less and more volume (steps of 0.02 in ln V), and the shape and atoms relaxed, the pressure changes by +3.20 and −2.92 GPa, which is a bulk modulus of 153 GPa. Each 1% of volume changes a by 0.24%, b by 0.43% and c by 0.33%.", "The r²SCAN gap changes by −35 meV when squeezed and by +31 meV when stretched, so dE/d ln V is 1.65 eV and dE/dP is −10.8 meV per GPa.", "The least direct gap changes by −16 meV when squeezed and by +12 meV when stretched, so its dE/d ln V is 0.71 eV and its dE/dP is −4.6 meV per GPa.", "Its elastic constants didn't settle whether the structure is mechanically stable, and these results are for it with its symmetry kept.", "A slope of under 1 eV in the volume is within the method's error, so even its sign is unsure.", "The remaining notes are on the crystal's structure and ground state.", "At its size, the gap in r²SCAN is typically 20 to 40% too narrow, by our tests, and can be under half the real one."]}, "run_times": {"this_property": ["r²SCAN relaxation in a fixed cell, 6 runs (18 atoms, 160 k-points): from 24 s (4 steps) to 41 s (7 steps) on 16 vCPUs (AMD EPYC), summing to 3.3 min.", "r²SCAN single point with band energies, 3 runs (18 atoms, 120 k-points, bands at 29 k-points): 10 to 11 s each on 16 vCPUs (AMD EPYC), summing to 32 s.", "Together these used 62 vCPU-minutes."]}}